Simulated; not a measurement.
{"series": "Exchange of I in MI3 with H2O, in the gas", "what_changes": "the central atom, M", "about": "These values are gathered from the members' own records, and the series may have further members that aren't given here. A pair of members is compared in the methods that have both. The methods disagree on it if two put it in opposite orders, each by more than any stated margin, and it's otherwise too close to tell if one is within that margin. Signs are counted likewise. A percentage is null where the mean size is within the margin. Agreement between methods doesn't show that they're right.", "quantities": [{"quantity": "the reaction's enthalpy at 298 K, in kJ/mol", "methods_and_checks": ["Single points, in Gaussian bases, on PBE0-D3(BJ) structures, with shared vibrational and spin–orbit terms. CCSD(T) is in a triple-zeta basis, with MP2's correction to quadruple zeta. A member may never have been made. The check that follows covers only the members that are marked as within it. On 30 measured exchange enthalpies (nearly all the mean, per ligand, of replacing all of a centre's halides, methyls or hydrides with HF or water), ωB97M-V is off by a mean of 5 kJ/mol (11%), and passes the marks that were set beforehand."], "members": [{"member": "YI3", "ωB97M-V": 18.8, "PBE0-D3(BJ)": 30.4, "r²SCAN-D4": 24.4, "ωB97M(2)": 26.0, "CCSD(T)": 27.6}, {"member": "LaI3", "ωB97M-V": 22.8, "PBE0-D3(BJ)": 35.0, "r²SCAN-D4": 29.3, "ωB97M(2)": 32.2, "CCSD(T)": 33.9}, {"member": "AlI3", "ωB97M-V": 5.7, "PBE0-D3(BJ)": 18.3, "r²SCAN-D4": 5.9, "ωB97M(2)": 9.9, "CCSD(T)": 7.5}, {"member": "GaI3", "ωB97M-V": 66.1, "PBE0-D3(BJ)": 75.5, "r²SCAN-D4": 64.7, "ωB97M(2)": 67.6, "CCSD(T)": 67.7}, {"member": "InI3", "ωB97M-V": 109.6, "PBE0-D3(BJ)": 118.3, "r²SCAN-D4": 107.1, "ωB97M(2)": 111.6, "CCSD(T)": 112.1}, {"member": "PI3", "ωB97M-V": -5.9, "PBE0-D3(BJ)": 8.5, "r²SCAN-D4": 0.4, "ωB97M(2)": 0.6, "CCSD(T)": 4.2}, {"member": "AsI3", "ωB97M-V": 42.6, "PBE0-D3(BJ)": 56.3, "r²SCAN-D4": 47.0, "ωB97M(2)": 46.8, "CCSD(T)": 52.2}, {"member": "SbI3", "ωB97M-V": 60.7, "PBE0-D3(BJ)": 74.7, "r²SCAN-D4": 62.9, "ωB97M(2)": 64.2, "CCSD(T)": 67.4}, {"member": "BiI3", "ωB97M-V": 92.7, "PBE0-D3(BJ)": 105.7, "r²SCAN-D4": 93.3, "ωB97M(2)": 95.4, "CCSD(T)": 98.3}], "agreement": {"margin": 4.0, "all methods": {"on_each_member's_sign": {"agree": 8, "disagree": 1}, "on_each_pair's_order": {"agree": 33, "disagree": 0, "too_close_to_tell": 3}}, "PBE0-D3(BJ) against ωB97M-V": {"on_each_member's_sign": {"agree": 8, "disagree": 1}, "on_each_pair's_order": {"agree": 34, "disagree": 0, "too_close_to_tell": 2}, "mean_difference": 12.2, "mean_absolute_difference_as_percent_of_the_mean_size": 25.8, "mean_absolute_difference_in_changes_between_members_as_percent_of_their_mean_size": 4.9}, "r²SCAN-D4 against ωB97M-V": {"on_each_member's_sign": {"agree": 8, "disagree": 0, "too_close_to_tell": 1}, "on_each_pair's_order": {"agree": 34, "disagree": 0, "too_close_to_tell": 2}, "mean_difference": 2.43, "mean_absolute_difference_as_percent_of_the_mean_size": 7.0, "mean_absolute_difference_in_changes_between_members_as_percent_of_their_mean_size": 8.6}, "ωB97M(2) against ωB97M-V": {"on_each_member's_sign": {"agree": 8, "disagree": 0, "too_close_to_tell": 1}, "on_each_pair's_order": {"agree": 34, "disagree": 0, "too_close_to_tell": 2}, "mean_difference": 4.58, "mean_absolute_difference_as_percent_of_the_mean_size": 9.7, "mean_absolute_difference_in_changes_between_members_as_percent_of_their_mean_size": 6.5}, "CCSD(T) against ωB97M-V": {"on_each_member's_sign": {"agree": 8, "disagree": 1}, "on_each_pair's_order": {"agree": 33, "disagree": 0, "too_close_to_tell": 3}, "mean_difference": 6.42, "mean_absolute_difference_as_percent_of_the_mean_size": 13.6, "mean_absolute_difference_in_changes_between_members_as_percent_of_their_mean_size": 9.4}}}, {"quantity": "the saddle point's enthalpy over the separate reactants at 298 K, in kJ/mol", "methods_and_checks": ["Single points, in Gaussian bases, on PBE0-D3(BJ) structures, with shared vibrational and spin–orbit terms. CCSD(T) is in a triple-zeta basis, with MP2's correction to quadruple zeta. A member may never have been made. The check that follows covers only the members that are marked as within it. A check on 9 measured activation energies (of β-hydride elimination from alkyls of B, Al and Ga, and of the decay of SiH4, Si2H6 and GeH4) missed its marks, as only 5 gave a saddle in PBE0. With ωB97M-V added for such saddles, 9 of the same cases give one, and ωB97M-V is off by a mean of 10 kJ/mol (6.3%), and most on Si2H6, whose saddle lies under its products. Its changes between like molecules are 83% off, and too few are clear for a verdict. Any complex of the two reactants isn't calculated here. Where a Lewis acid meets a base such as NH3 or H2O, the barrier from their complex can be higher by 100 kJ/mol or more."], "members": [{"member": "YI3", "note": "The saddle lies below the separate reactants, which first bind to each other. In enthalpy the saddle lies below the separate products, so parting those takes more than this barrier.", "ωB97M-V": -25.5, "PBE0-D3(BJ)": -17.5, "r²SCAN-D4": -24.3, "ωB97M(2)": -20.8, "CCSD(T)": -21.8}, {"member": "LaI3", "note": "The saddle lies below the separate reactants, which first bind to each other. In enthalpy the saddle lies below the separate products, so parting those takes more than this barrier.", "ωB97M-V": -14.9, "PBE0-D3(BJ)": -4.6, "r²SCAN-D4": -9.2, "ωB97M(2)": -8.9, "CCSD(T)": -9.3}, {"member": "AlI3", "note": "The saddle lies below the separate reactants, which first bind to each other. In enthalpy the saddle lies below the separate products, so parting those takes more than this barrier.", "ωB97M-V": -7.4, "PBE0-D3(BJ)": -6.4, "r²SCAN-D4": -15.2, "ωB97M(2)": -1.6, "CCSD(T)": -4.3}, {"member": "GaI3", "note": "In enthalpy the saddle lies below the separate products, so parting those takes more than this barrier.", "ωB97M-V": 55.4, "PBE0-D3(BJ)": 55.6, "r²SCAN-D4": 46.0, "ωB97M(2)": 56.9, "CCSD(T)": 56.4}, {"member": "InI3", "note": "PBE0-D3(BJ) gave no saddle here that could be followed down to both sides, so for this barrier the structures and vibrations of the saddle and the reactants are ωB97M-V's. In enthalpy the saddle lies below the separate products, so parting those takes more than this barrier.", "ωB97M-V": 79.6, "PBE0-D3(BJ)": 83.1, "r²SCAN-D4": 71.8, "ωB97M(2)": 81.5, "CCSD(T)": 81.9}, {"member": "AsI3", "ωB97M-V": 72.9, "PBE0-D3(BJ)": 68.5, "r²SCAN-D4": 59.1, "ωB97M(2)": 75.2, "CCSD(T)": 81.3}, {"member": "SbI3", "ωB97M-V": 63.7, "PBE0-D3(BJ)": 62.0, "r²SCAN-D4": 50.8, "ωB97M(2)": 65.3, "CCSD(T)": 68.2}, {"member": "BiI3", "note": "PBE0-D3(BJ) gave no saddle here that could be followed down to both sides, so for this barrier the structures and vibrations of the saddle and the reactants are ωB97M-V's. In enthalpy the saddle lies below the separate products, so parting those takes more than this barrier.", "ωB97M-V": 77.0, "PBE0-D3(BJ)": 75.4, "r²SCAN-D4": 62.7, "ωB97M(2)": 77.6, "CCSD(T)": 80.3}], "agreement": {"margin": 4.0, "all methods": {"on_each_member's_sign": {"agree": 7, "disagree": 0, "too_close_to_tell": 1}, "on_each_pair's_order": {"agree": 24, "disagree": 1, "too_close_to_tell": 3}}, "PBE0-D3(BJ) against ωB97M-V": {"on_each_member's_sign": {"agree": 8, "disagree": 0}, "on_each_pair's_order": {"agree": 26, "disagree": 0, "too_close_to_tell": 2}, "mean_difference": 1.91, "mean_absolute_difference_as_percent_of_the_mean_size": 7.7, "mean_absolute_difference_in_changes_between_members_as_percent_of_their_mean_size": 11.6}, "r²SCAN-D4 against ωB97M-V": {"on_each_member's_sign": {"agree": 8, "disagree": 0}, "on_each_pair's_order": {"agree": 25, "disagree": 1, "too_close_to_tell": 2}, "mean_difference": -7.39, "mean_absolute_difference_as_percent_of_the_mean_size": 18.4, "mean_absolute_difference_in_changes_between_members_as_percent_of_their_mean_size": 16.1}, "ωB97M(2) against ωB97M-V": {"on_each_member's_sign": {"agree": 7, "disagree": 0, "too_close_to_tell": 1}, "on_each_pair's_order": {"agree": 26, "disagree": 0, "too_close_to_tell": 2}, "mean_difference": 3.05, "mean_absolute_difference_as_percent_of_the_mean_size": 6.2, "mean_absolute_difference_in_changes_between_members_as_percent_of_their_mean_size": 4.8}, "CCSD(T) against ωB97M-V": {"on_each_member's_sign": {"agree": 8, "disagree": 0}, "on_each_pair's_order": {"agree": 25, "disagree": 0, "too_close_to_tell": 3}, "mean_difference": 3.99, "mean_absolute_difference_as_percent_of_the_mean_size": 8.0, "mean_absolute_difference_in_changes_between_members_as_percent_of_their_mean_size": 5.0}}}]}